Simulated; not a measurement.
{"formula": "As2S3O12", "space_group": "P2_1/c", "property": "band gap under pressure", "method": {"name": "r²SCAN+rVV10, from cells of slightly less and more volume with the shape and atoms relaxed, at 0 K", "program": "dft", "known_error": "In our tests of r²SCAN on nine mostly stiff crystals without moments, the gap's dE/d ln V was on average 1.0 eV from the measured one and its dE/dP 7 meV per GPa, though a soft crystal's error per GPa can be many times that."}, "notes": ["Its molecules, chains or layers are only weakly bound to one another, so the modulus, and any slope per GPa, is rough.", "The remaining notes are on the crystal's structure and ground state.", "The gap in r²SCAN+rVV10 is typically 20 to 30% too narrow, by our tests."], "structure": {"cell": {"a": 9.371, "b": 5.201, "c": 19.01, "beta": 89.76}, "sites": [["As", "4e", 0.1251, 0.1803, 0.3686], ["As", "4e", 0.3718, 0.2517, 0.1288], ["S", "4e", 0.1424, 0.5805, 0.6842], ["S", "4e", 0.1969, 0.0501, 0.5139], ["S", "4e", 0.4209, 0.1448, 0.8489], ["O", "4e", -0.0004, 0.5552, 0.6424], ["O", "4e", 0.1081, 0.0531, 0.5761], ["O", "4e", 0.1417, 0.2371, 0.9635], ["O", "4e", 0.156, 0.6676, 0.2125], ["O", "4e", 0.1511, 0.1382, 0.2303], ["O", "4e", 0.2174, 0.6831, 0.9761], ["O", "4e", 0.2624, 0.0709, 0.8454], ["O", "4e", 0.253, 0.5414, 0.6241], ["O", "4e", 0.3449, 0.1633, 0.5359], ["O", "4e", 0.4282, 0.1001, 0.3789], ["O", "4e", 0.4912, 0.095, 0.7833], ["O", "4e", 0.4793, 0.5521, 0.4037]], "relaxed_in": "r²SCAN+rVV10", "starting_structure": "a measured one from the Crystallography Open Database"}, "values": {"gap_slope_with_pressure_meV_per_GPa": -55.0, "gap_slope_with_log_volume_eV": 1.11, "least_direct_gap_slope_with_log_volume_eV": 1.15, "hydrostatic_bulk_modulus_GPa": 20.1}, "ground_state": {"method": "r²SCAN+rVV10", "program": "dft", "energy_above_hull_meV_per_atom": 0, "band_gap_eV": 5.28, "magnetic_order": "none"}, "notes_on_the_results": {"notes": ["With 2% less and more volume (steps of 0.02 in ln V), and the shape and atoms relaxed, the pressure changes by +0.42 and −0.38 GPa, which is a bulk modulus of 20.1 GPa. Each 1% of volume changes a by 0.19%, b by 0.33% and c by 0.48%, and the angles too.", "The r²SCAN+rVV10 gap changes by −24 meV when squeezed and by +20 meV when stretched, so dE/d ln V is 1.11 eV and dE/dP is −55.0 meV per GPa.", "The least direct gap changes by −25 meV when squeezed and by +21 meV when stretched, so its dE/d ln V is 1.15 eV and its dE/dP is −57.3 meV per GPa."]}, "run_times": {"this_property": ["r²SCAN+rVV10 relaxation in a fixed cell, 9 runs (68 atoms, 40 k-points): from 30 s (1 step) to 2.3 min (8 steps) on 16 vCPUs (AMD EPYC), summing to 15 min.", "r²SCAN+rVV10 single point with band energies, 3 runs (68 atoms, 12 k-points): from 33 s to 38 s (both of those: bands at 42 k-points) on 16 vCPUs (AMD EPYC), summing to 1.8 min.", "Together these used 4.5 vCPU-hours."]}}